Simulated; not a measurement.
{"formula": "MnCo", "space_group": "Pm-3m", "property": "magnetic ground state among collinear orders", "method": {"name": "r²SCAN", "program": "dft", "known_error": "On metals of V to Ni other than oxides and halides in our tests, it told rightly whether a magnet has a net moment or is an antiferromagnet in 82 of 96, made strong magnets' net moments 14% too large on average, and gave moments to 13 of 22 that have no magnetic order. Its competing phases and elements may have used any of our builds. Put on one zero, their energies agreed within 0.13 meV per atom in nine of ten, but about one magnetic run in fifty ended in another state."}, "notes": ["The moments are spins alone, and a site's is that within a sphere whose radius is about 0.4 of its atom's shortest bond.", "The polarisation is averaged over about 0.1 eV.", "Moments that are too large can reverse the polarisation's sign, as they do in iron.", "r²SCAN puts the magnetic metals Cr, Fe and Co too low in energy beside many of their compounds, so one that has been made can seem unstable, most of all where that element is among its competing phases.", "In our tests r²SCAN made most magnetic metals' net moments too large, a few by over half. A weak moment can be several times too large, and even a large one may not be real.", "r²SCAN's large moments on Mn made several metals' volumes over 5% too large in our tests."], "caution": "Some of these results are doubtful; see the notes after them.", "values": {"magnetic_order": "ferromagnetic", "kind_of_order_is_decided_in_this_method": true, "net_moment_μB_per_formula_unit": 4.04, "magnetisation_T": 2.06, "site_moments_μB": {"Mn": 3.02, "Co": 1.15}, "spin_polarisation_at_fermi_level_percent": 85, "list_of_orders": [{"order": "parallel spins", "energy_meV_per_magnetic_atom": 0}, {"order": "spins opposed in 1/4 of the Co–Mn pairs at 2.46 Å and 1/3 of the Mn–Mn pairs at 2.84 Å (1.5 μB on Co)", "energy_meV_per_magnetic_atom": 80}, {"order": "spins opposed in 3/8 of the Co–Mn pairs at 2.46 Å and half of the Mn–Mn pairs at 2.84 Å", "energy_meV_per_magnetic_atom": 152}]}, "structure": {"cell": {"a": 2.841}, "sites": [["Mn", "1a", 0, 0, 0], ["Co", "1b", 0.5, 0.5, 0.5]], "relaxed_in": "r²SCAN", "starting_structure": "a calculated one from the Alexandria database"}, "ground_state": {"method": "r²SCAN", "program": "dft", "energy_above_hull_meV_per_atom": 71}, "notes_on_the_results": {"notes": ["By their coarse meshes of k-points, the list's energies can be several meV off.", "The crystal's relaxation moved far from the starting structure.", "The crystal's relaxation began in space group P4/mmm with 2 atoms in the primitive cell, and ended within 0.03 Å of the higher symmetry of space group Pm-3m.", "This is the lowest state found from 15 collinear starts. The list's distances and energies, per Mn or Co atom, are from rougher runs with fewer k-points, on the structure relaxed from parallel spins. With the two compared states relaxed and with the full k-points, the best other state lies 48 meV per Mn or Co atom higher. The best other state turns over less often than the simplest orders do, as with two layers up and two down, or unevenly, as with one spin in four. Against parallel spins, the lowest of the simplest lies at +168 meV per Mn or Co atom with the full k-points. The list leaves out further states, from +193 up.", "The best other state, which lay at +80 meV per Mn or Co atom in the rougher runs, has relaxed into a structure that differs from the ground state's by a strain of up to 6.1% and shifts of up to 0.05 Å. A start with parallel spins that is relaxed from there reaches no clearly lower form."]}}